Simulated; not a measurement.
{"subject": "A step of wet etching: the Si–O bond of Si(OSiH₃)F₂–OSiH₃, attacked in water by HF, with 6 further water molecules", "context": "The cluster is a free molecule that stands for one site of SiO₂, with no lattice to hold it. The etchant is met in dilute HF. Clusters and etchants are crossed systematically, so this needn't be a workable etch, and one step's rate isn't a film's etch rate.", "cluster_smiles": "F[Si:1](F)(O[SiH3])[O:2][SiH3]", "etchant_smiles": "[FH:3]", "numbered_atoms": "1 is the centre, 2 leaves it, and 3 or an atom like it attacks. Protons on N, O, S and halogens are free to move, so the names are of the starting forms.", "total_charge": 0, "method": {"search": "A learned potential (OrbMol-v2), with a correction for the solvent that we fitted to DFT, searched at random for the complexes, intermediates and saddles, with protons passing directly or by way of the other molecules. It kept only paths on which the named etchant breaks the named bond, though a water may bind the centre too, and which leave the cluster's other bonds whole. So an attack by another of the molecules, on another bond or on a capping group may be faster. Most of that search ran on a quicker network that we taught to copy the potential, which then refined the lowest. All structures are closed shells, so no path by way of radicals, or of the solid's own electrons and holes, was searched.", "structures_and_vibrations": "B3LYP-D4 in PySCF, in a C-PCM continuum of water with SMD's radii (but at least 2 Å for metals), then converged the lowest candidates, followed each saddle downhill to both its ends by relaxations in short steps, and gave the vibrations, by differences of its forces. Its basis is def2-SVP on H to F, and def2-TZVP on heavier atoms without the main groups' f functions, with diffuse functions on N, chalcogens and halogens. Every structure, vibration and energy here is from DFT or beyond. ", "energies": "Final energies are single points by PySCF, in the def2-TZVPD basis with density fitting, in SMD's continuum of water at 25 °C, with SMD18's radii for Br and I and at least 2 Å for each metal. Elements past Kr have def2's scalar-relativistic core potentials, and there is no other relativity, no spin–orbit coupling and no counterpoise correction. The second continuum is C-PCM, with 1.2 times the van der Waals radii (1.32 Å for H, and at least 2.4 Å for metals) and no surface tensions. The values in a vacuum are on the same structures. There most ions with two or more negative charges don't bind their last electrons, which only the basis holds in. CCSD(T) is a composite estimate of its basis limit in a vacuum, with ωB97M-V's solvation energy added: Hartree–Fock in quadruple zeta, MP2's correlation extrapolated from triple and quadruple zeta (both by PySCF), and Psi4's DLPNO-CCSD(T) less its local MP2 in triple zeta, with its normal cut-offs, but for a tight one on pairs and looser ones on triples. The bases are jun-cc-pV(n+d)Z for H, B to F and Al to Cl, cc-pwCVnZ for the d block, and aug-cc-pwCVnZ less its highest diffuse shell for the heavier p block, with core potentials from Cu on. The d block's outer cores and the heavier p block's d shells are correlated, and other cores are frozen. On 14 small reactions of ours, the local approximation was 0.014 eV (0.6% of their mean size) from canonical CCSD(T) on average, and at most 0.04 eV (3%), and bound every complex a little too weakly.", "charges_and_bond_orders": "Charges, Wiberg's bond orders (both in intrinsic atomic orbitals) and frontier levels are ωB97M-V's in SMD. Atoms are numbered by their lines in that point's own structure, and angles are in degrees.", "free_energies": "A free energy adds to each method's energy the zero-point and thermal terms of a rigid rotor and harmonic oscillator, with Grimme's free-rotor entropy for soft modes, at 1 mol/L. Each state is the lowest arrangement that was found for it, with no symmetry number or entropy of conformers, so values are for one bond. Changes of conformer and of hydrogen bonds, the moves of protons away from an intermediate's centre or within the reactants' and products' complexes, and a metal's uptake of water are all taken to be fast.", "barriers_and_rates": "The barrier is the largest rise in free energy along the path, from the separate reactants, their complex, or any intermediate that is reached before that rise's top. B3LYP-D4, with estimated thermal terms, judges which minima off the path are so reached. But where such a minimum seemed deep enough to raise the barrier, and its way in lay within about 30 kJ/mol of that top, ωB97M-V at 25 °C settles it for all methods. Every method's barrier is along the path that is lowest by ωB97M-V, which needn't be its own lowest. Rates are Eyring's, with no tunnelling or recrossing. The continuum is that of pure water at 25 °C at every temperature, which is a rough stand-in for a hot or concentrated bath, and its own entropy is counted in the energy. Bringing molecules together costs a gas's entropy here, so a barrier from the separate reactants probably grows too fast with temperature, by roughly 15 kJ/mol in 100 K, and these rates give no reliable activation energy."}, "known_errors": "These calculations missed their check against measurements, in every method. On 31 measured rates of molecules in water, ωB97M-V's barriers are 13 kJ/mol (17%) off on average, which is over a hundredfold in rate. It orders 49 of 53 clearly different pairs of molecules' rates rightly, but its differences are about as far off as the measured ones are large. Against 19 etch rates of Si, Ge and their compounds, each taken as one site's barrier, it's 27 kJ/mol (30%) off, and orders only 16 of 21 clear pairs rightly, so it doesn't predict selectivities. Its 22 activation energies are 30 kJ/mol (51%) too low on average. No molecule tested an oxidation, fluoride's attack on Si, or any bond of Si or Ge but Si–O, and nothing tested HfO₂, ZrO₂, a low-k film or any III–V compound but AlN. For Si–O bonds, ωB97M-V's barriers are 13 kJ/mol (19%) too high on average for four methylsiloxanes with H₃O⁺ and OH⁻, but 30 (30%) too low against six etch rates of silica. In our own tests, three new searches in place of the one, with an earlier and less thorough way of following them up, moved 102 barriers by 4 kJ/mol (6%) on average, 13 of them by over 10, and by at most 26. Converging and vibrating the structures again in a triple-zeta basis on every atom moved 21 smaller cases' barriers by 1.2 kJ/mol (1.4%) on average, and by at most 4. The forces leave out the grid's response. Adding it, on a finer grid, moved 34 structures' free energies by 0.3 kJ/mol on average (0.4% of a typical barrier), and by at most 3.", "separate_reactants": {"about": "The zero of every level is the cluster alone at 1 mol/L, and the etchant together with its waters at 1 mol/L, each in the continuum.", "cluster": {"centre": "Si2", "centre's_charge": 2.09, "centre's_neighbours": [{"atoms": "Si2–O6", "group": "O(Si), which leaves", "length_ang": 1.59, "bond_order": 0.78, "charge": -1.02, "hydrogen_bonds_accepted": 0}, {"atoms": "Si2–F1", "group": "F", "length_ang": 1.597, "bond_order": 0.64, "charge": -0.58, "hydrogen_bonds_accepted": 0, "angle_from_the_leaving_atom": 109}, {"atoms": "Si2–F3", "group": "F", "length_ang": 1.596, "bond_order": 0.64, "charge": -0.58, "hydrogen_bonds_accepted": 0, "angle_from_the_leaving_atom": 109}, {"atoms": "Si2–O4", "group": "O(Si)", "length_ang": 1.589, "bond_order": 0.78, "charge": -1.02, "hydrogen_bonds_accepted": 0, "angle_from_the_leaving_atom": 115}], "highest_filled_eV": -11.351, "lowest_empty_eV": 0.655, "imaginary_modes_counted_as_real_per_cm": ["36i"]}, "etchant_with_its_waters": {"molecules": "HF + 6 H₂O", "highest_filled_eV": -11.589}}, "mechanism": "associative: the centre takes a new group, and the bond breaks afterwards", "lowest_path_found": [{"point": "the reactants' complex", "molecules": "Si₃H₆O₂F₂ + F⁻ + H₃O⁺ + 5 H₂O", "free_energy_at_25_C_kJ_per_mol": {"PBE0-D3(BJ)": 39.7, "r²SCAN-D4": 30.3, "LC-ωPBE-D3(BJ)": 38.1, "ωB97M-V in C-PCM": 48.0}, "energy_without_thermal_terms_by_ωB97M-V_kJ_per_mol": -33.9, "centre": "Si2", "centre's_charge": 2.06, "centre's_neighbours": [{"atoms": "Si2–O6", "group": "O(Si), which leaves", "length_ang": 1.594, "bond_order": 0.78, "charge": -1.01, "hydrogen_bonds_accepted": 0}, {"atoms": "Si2–F1", "group": "F", "length_ang": 1.6, "bond_order": 0.64, "charge": -0.58, "hydrogen_bonds_accepted": 0, "angle_from_the_leaving_atom": 107}, {"atoms": "Si2–F3", "group": "F", "length_ang": 1.593, "bond_order": 0.64, "charge": -0.57, "hydrogen_bonds_accepted": 0, "angle_from_the_leaving_atom": 111}, {"atoms": "Si2–O4", "group": "O(Si)", "length_ang": 1.594, "bond_order": 0.77, "charge": -1.01, "hydrogen_bonds_accepted": 0, "angle_from_the_leaving_atom": 116}]}, {"point": "saddle 1", "what": "Between the two ends of its descents, Si2–F8 forms.", "unstable_mode_per_cm": "116i", "that_mode_mostly_changes": ["Si2–F8"], "free_energy_at_25_C_kJ_per_mol": {"ωB97M-V": 37.3, "PBE0-D3(BJ)": 43.1, "r²SCAN-D4": 31.7, "LC-ωPBE-D3(BJ)": 43.0, "ωB97M-V in C-PCM": 51.2}, "energy_without_thermal_terms_by_ωB97M-V_kJ_per_mol": -39.4, "centre": "Si2", "centre's_charge": 2.03, "centre's_neighbours": [{"atoms": "Si2–O6", "group": "O(Si), which leaves", "length_ang": 1.609, "bond_order": 0.76, "charge": -1.01, "hydrogen_bonds_accepted": 0}, {"atoms": "Si2–F1", "group": "F", "length_ang": 1.623, "bond_order": 0.6, "charge": -0.6, "hydrogen_bonds_accepted": 0, "angle_from_the_leaving_atom": 101}, {"atoms": "Si2–F3", "group": "F", "length_ang": 1.603, "bond_order": 0.63, "charge": -0.58, "hydrogen_bonds_accepted": 0, "angle_from_the_leaving_atom": 115}, {"atoms": "Si2–O4", "group": "O(Si)", "length_ang": 1.61, "bond_order": 0.76, "charge": -1.01, "hydrogen_bonds_accepted": 0, "angle_from_the_leaving_atom": 120}, {"atoms": "Si2–F8", "group": "F", "length_ang": 2.386, "bond_order": 0.14, "charge": -0.64, "hydrogen_bonds_accepted": 2, "angle_from_the_leaving_atom": 80}]}, {"point": "intermediate 1", "what": "an adduct", "molecules": "Si₃H₆O₂F₃⁻ + H₃O⁺ + 5 H₂O", "free_energy_at_25_C_kJ_per_mol": {"ωB97M-V": 6.9, "PBE0-D3(BJ)": 13.9, "r²SCAN-D4": 2.5, "LC-ωPBE-D3(BJ)": 13.3, "ωB97M-V in C-PCM": 19.4}, "energy_without_thermal_terms_by_ωB97M-V_kJ_per_mol": -72.1, "centre": "Si2", "centre's_charge": 1.99, "centre's_neighbours": [{"atoms": "Si2–O6", "group": "O(Si), which leaves", "length_ang": 1.665, "bond_order": 0.67, "charge": -1.01, "hydrogen_bonds_accepted": 1}, {"atoms": "Si2–F1", "group": "F", "length_ang": 1.717, "bond_order": 0.49, "charge": -0.62, "hydrogen_bonds_accepted": 0, "angle_from_the_leaving_atom": 91}, {"atoms": "Si2–F3", "group": "F", "length_ang": 1.637, "bond_order": 0.6, "charge": -0.59, "hydrogen_bonds_accepted": 0, "angle_from_the_leaving_atom": 120}, {"atoms": "Si2–O4", "group": "O(Si)", "length_ang": 1.666, "bond_order": 0.67, "charge": -1.0, "hydrogen_bonds_accepted": 1, "angle_from_the_leaving_atom": 120}, {"atoms": "Si2–F8", "group": "F", "length_ang": 1.705, "bond_order": 0.49, "charge": -0.6, "hydrogen_bonds_accepted": 1, "angle_from_the_leaving_atom": 90}]}, {"point": "saddle 2", "what": "Between the two ends of its descents, Si2–O12 forms.", "unstable_mode_per_cm": "50i", "that_mode_mostly_changes": ["Si2–O12"], "free_energy_at_25_C_kJ_per_mol": {"ωB97M-V": 36.7, "PBE0-D3(BJ)": 47.1, "r²SCAN-D4": 34.8, "LC-ωPBE-D3(BJ)": 43.7, "ωB97M-V in C-PCM": 52.3}, "energy_without_thermal_terms_by_ωB97M-V_kJ_per_mol": -38.3, "centre": "Si2", "centre's_charge": 1.98, "centre's_neighbours": [{"atoms": "Si2–O6", "group": "O(Si), which leaves", "length_ang": 1.717, "bond_order": 0.6, "charge": -0.99, "hydrogen_bonds_accepted": 1}, {"atoms": "Si2–F1", "group": "F", "length_ang": 1.68, "bond_order": 0.55, "charge": -0.59, "hydrogen_bonds_accepted": 1, "angle_from_the_leaving_atom": 154}, {"atoms": "Si2–F3", "group": "F", "length_ang": 1.679, "bond_order": 0.54, "charge": -0.61, "hydrogen_bonds_accepted": 0, "angle_from_the_leaving_atom": 89}, {"atoms": "Si2–O4", "group": "O(Si)", "length_ang": 1.642, "bond_order": 0.68, "charge": -1.02, "hydrogen_bonds_accepted": 0, "angle_from_the_leaving_atom": 105}, {"atoms": "Si2–F8", "group": "F", "length_ang": 1.684, "bond_order": 0.52, "charge": -0.6, "hydrogen_bonds_accepted": 1, "angle_from_the_leaving_atom": 88}, {"atoms": "Si2–O12", "group": "OH₂", "length_ang": 3.084, "bond_order": 0.05, "charge": -0.75, "hydrogen_bonds_accepted": 1, "angle_from_the_leaving_atom": 77}]}, {"point": "intermediate 2", "what": "an adduct", "molecules": "Si₃H₈O₃F₃⁻ + H₃O⁺ + 4 H₂O", "free_energy_at_25_C_kJ_per_mol": {"ωB97M-V": 27.0, "PBE0-D3(BJ)": 43.4, "r²SCAN-D4": 23.1, "LC-ωPBE-D3(BJ)": 35.9, "ωB97M-V in C-PCM": 43.8}, "energy_without_thermal_terms_by_ωB97M-V_kJ_per_mol": -62.3, "centre": "Si2", "centre's_charge": 1.92, "centre's_neighbours": [{"atoms": "Si2–O6", "group": "O(Si), which leaves", "length_ang": 1.771, "bond_order": 0.52, "charge": -0.98, "hydrogen_bonds_accepted": 1}, {"atoms": "Si2–F1", "group": "F", "length_ang": 1.706, "bond_order": 0.49, "charge": -0.61, "hydrogen_bonds_accepted": 1, "angle_from_the_leaving_atom": 90}, {"atoms": "Si2–F3", "group": "F", "length_ang": 1.704, "bond_order": 0.49, "charge": -0.62, "hydrogen_bonds_accepted": 0, "angle_from_the_leaving_atom": 90}, {"atoms": "Si2–O4", "group": "O(Si)", "length_ang": 1.735, "bond_order": 0.57, "charge": -1.0, "hydrogen_bonds_accepted": 1, "angle_from_the_leaving_atom": 94}, {"atoms": "Si2–F8", "group": "F", "length_ang": 1.702, "bond_order": 0.51, "charge": -0.63, "hydrogen_bonds_accepted": 1, "angle_from_the_leaving_atom": 172}, {"atoms": "Si2–O10", "group": "OH₂", "length_ang": 1.9, "bond_order": 0.41, "charge": -0.7, "hydrogen_bonds_accepted": 0, "angle_from_the_leaving_atom": 86}]}, {"point": "saddle 3", "what": "Between the two ends of its descents, H21 moves from O14 to O6.", "unstable_mode_per_cm": "309i", "that_mode_mostly_changes": ["O6–H21", "O14–H21"], "free_energy_at_25_C_kJ_per_mol": {"ωB97M-V": 41.0, "PBE0-D3(BJ)": 53.0, "r²SCAN-D4": 34.5, "LC-ωPBE-D3(BJ)": 45.8, "ωB97M-V in C-PCM": 61.4}, "energy_without_thermal_terms_by_ωB97M-V_kJ_per_mol": -41.5, "centre": "Si2", "centre's_charge": 1.93, "centre's_neighbours": [{"atoms": "Si2–O6", "group": "O(Si), which leaves", "length_ang": 1.81, "bond_order": 0.48, "charge": -0.94, "hydrogen_bonds_accepted": 1}, {"atoms": "Si2–F1", "group": "F", "length_ang": 1.689, "bond_order": 0.5, "charge": -0.61, "hydrogen_bonds_accepted": 1, "angle_from_the_leaving_atom": 88}, {"atoms": "Si2–F3", "group": "F", "length_ang": 1.699, "bond_order": 0.49, "charge": -0.62, "hydrogen_bonds_accepted": 0, "angle_from_the_leaving_atom": 89}, {"atoms": "Si2–O4", "group": "O(Si)", "length_ang": 1.726, "bond_order": 0.58, "charge": -1.0, "hydrogen_bonds_accepted": 1, "angle_from_the_leaving_atom": 93}, {"atoms": "Si2–F8", "group": "F", "length_ang": 1.683, "bond_order": 0.53, "charge": -0.64, "hydrogen_bonds_accepted": 0, "angle_from_the_leaving_atom": 174}, {"atoms": "Si2–O10", "group": "OH₂", "length_ang": 1.915, "bond_order": 0.4, "charge": -0.69, "hydrogen_bonds_accepted": 0, "angle_from_the_leaving_atom": 88}], "other_changing_bonds": [{"atoms": "O6–H21", "length_ang": 1.309, "bond_order": 0.33}, {"atoms": "O14–H21", "length_ang": 1.135, "bond_order": 0.5}]}, {"point": "intermediate 3", "what": "an adduct", "molecules": "Si₃H₉O₃F₃ + 5 H₂O", "free_energy_at_25_C_kJ_per_mol": {"ωB97M-V": 23.4, "PBE0-D3(BJ)": 38.6, "r²SCAN-D4": 23.8, "LC-ωPBE-D3(BJ)": 29.7, "ωB97M-V in C-PCM": 37.3}, "energy_without_thermal_terms_by_ωB97M-V_kJ_per_mol": -61.0, "centre": "Si2", "centre's_charge": 1.94, "centre's_neighbours": [{"atoms": "Si2–O6", "group": "OH(Si), which leaves", "length_ang": 1.903, "bond_order": 0.39, "charge": -0.85, "hydrogen_bonds_accepted": 0}, {"atoms": "Si2–F1", "group": "F", "length_ang": 1.703, "bond_order": 0.5, "charge": -0.61, "hydrogen_bonds_accepted": 1, "angle_from_the_leaving_atom": 86}, {"atoms": "Si2–F3", "group": "F", "length_ang": 1.675, "bond_order": 0.54, "charge": -0.63, "hydrogen_bonds_accepted": 0, "angle_from_the_leaving_atom": 176}, {"atoms": "Si2–O4", "group": "O(Si)", "length_ang": 1.699, "bond_order": 0.6, "charge": -1.04, "hydrogen_bonds_accepted": 0, "angle_from_the_leaving_atom": 90}, {"atoms": "Si2–F8", "group": "F", "length_ang": 1.688, "bond_order": 0.52, "charge": -0.62, "hydrogen_bonds_accepted": 0, "angle_from_the_leaving_atom": 87}, {"atoms": "Si2–O10", "group": "OH₂", "length_ang": 1.851, "bond_order": 0.43, "charge": -0.7, "hydrogen_bonds_accepted": 0, "angle_from_the_leaving_atom": 87}]}, {"point": "saddle 4", "what": "Between the two ends of its descents, Si2–O6 breaks.", "unstable_mode_per_cm": "59i", "that_mode_mostly_changes": ["Si2–O6"], "free_energy_at_25_C_kJ_per_mol": {"ωB97M-V": 36.9, "PBE0-D3(BJ)": 49.9, "r²SCAN-D4": 35.7, "LC-ωPBE-D3(BJ)": 44.6, "ωB97M-V in C-PCM": 49.1}, "energy_without_thermal_terms_by_ωB97M-V_kJ_per_mol": -36.6, "centre": "Si2", "centre's_charge": 2.0, "centre's_neighbours": [{"atoms": "Si2–O6", "group": "OH(Si), which leaves", "length_ang": 2.926, "bond_order": 0.05, "charge": -0.91, "hydrogen_bonds_accepted": 0}, {"atoms": "Si2–F1", "group": "F", "length_ang": 1.662, "bond_order": 0.54, "charge": -0.62, "hydrogen_bonds_accepted": 0, "angle_from_the_leaving_atom": 83}, {"atoms": "Si2–F3", "group": "F", "length_ang": 1.678, "bond_order": 0.53, "charge": -0.62, "hydrogen_bonds_accepted": 0, "angle_from_the_leaving_atom": 84}, {"atoms": "Si2–O4", "group": "O(Si)", "length_ang": 1.677, "bond_order": 0.66, "charge": -1.0, "hydrogen_bonds_accepted": 1, "angle_from_the_leaving_atom": 75}, {"atoms": "Si2–F8", "group": "F", "length_ang": 1.63, "bond_order": 0.59, "charge": -0.6, "hydrogen_bonds_accepted": 0, "angle_from_the_leaving_atom": 178}, {"atoms": "Si2–O10", "group": "OH₂", "length_ang": 1.748, "bond_order": 0.54, "charge": -0.71, "hydrogen_bonds_accepted": 0, "angle_from_the_leaving_atom": 74}]}, {"point": "the products' complex", "molecules": "Si₂H₄O₂F₃⁻ + SiH₄O + H₃O⁺ + 4 H₂O", "free_energy_at_25_C_kJ_per_mol": {"ωB97M-V": 24.3, "PBE0-D3(BJ)": 26.9, "r²SCAN-D4": 18.2, "LC-ωPBE-D3(BJ)": 28.0, "ωB97M-V in C-PCM": 38.9}, "energy_without_thermal_terms_by_ωB97M-V_kJ_per_mol": -59.7, "centre": "Si2", "centre's_charge": 2.0, "centre's_neighbours": [{"atoms": "Si2–O6", "group": "OH(Si), which leaves", "length_ang": 4.484, "bond_order": 0, "charge": -0.88, "hydrogen_bonds_accepted": 1}, {"atoms": "Si2–F1", "group": "F", "length_ang": 1.637, "bond_order": 0.6, "charge": -0.6, "hydrogen_bonds_accepted": 0}, {"atoms": "Si2–F3", "group": "F", "length_ang": 1.713, "bond_order": 0.5, "charge": -0.64, "hydrogen_bonds_accepted": 0}, {"atoms": "Si2–O4", "group": "O(Si)", "length_ang": 1.668, "bond_order": 0.66, "charge": -1.01, "hydrogen_bonds_accepted": 1}, {"atoms": "Si2–F8", "group": "F", "length_ang": 1.704, "bond_order": 0.49, "charge": -0.62, "hydrogen_bonds_accepted": 1}, {"atoms": "Si2–O13", "group": "OH", "length_ang": 1.676, "bond_order": 0.69, "charge": -0.88, "hydrogen_bonds_accepted": 1}]}], "barrier": {"at_25_C_kJ_per_mol": {"ωB97M-V": 41.0, "PBE0-D3(BJ)": 53.0, "r²SCAN-D4": 35.7, "LC-ωPBE-D3(BJ)": 45.8, "ωB97M-V in C-PCM": 61.4}, "range_over_the_methods_kJ_per_mol": 25.7, "that_range_as_percent_of_ωB97M-V's_barrier": 63, "by_ωB97M-V_it_runs": "from the separate reactants to saddle 3", "its_parts_by_ωB97M-V_kJ_per_mol": {"energy_in_a_vacuum": 29.2, "the_continuum": -70.7, "zero_point_energy": 13.6, "thermal_enthalpy": -7.1, "minus_T_times_entropy": 76.0}, "the_same_rise_by_the_structures'_B3LYP-D4_kJ_per_mol": 62.7}, "rates": [{"celsius": 25, "barrier_by_ωB97M-V_kJ_per_mol": 41.0, "log10_of_the_rate_per_second_with_1_mol_per_L_of_etchant": {"ωB97M-V": 5.6, "PBE0-D3(BJ)": 3.5, "r²SCAN-D4": 6.5, "LC-ωPBE-D3(BJ)": 4.8, "ωB97M-V in C-PCM": 2.0}, "log10_of_the_dilute_rate_constant_from_the_separate_reactants_by_ωB97M-V_L_per_mol_s": 5.6}, {"celsius": 80, "barrier_by_ωB97M-V_kJ_per_mol": 54.0, "log10_of_the_rate_per_second_with_1_mol_per_L_of_etchant": {"ωB97M-V": 4.9, "PBE0-D3(BJ)": 3.1, "r²SCAN-D4": 5.8, "LC-ωPBE-D3(BJ)": 4.2, "ωB97M-V in C-PCM": 1.9}}], "another_path": {"mechanism": "associative: the centre takes a new group, and the bond breaks afterwards", "points": ["the reactants' complex", "saddle 1", "intermediate 1", {"point": "saddle 5", "what": "Between the two ends of its descents, Si2–O6 breaks and H29 moves from O12 to O6.", "unstable_mode_per_cm": "141i", "that_mode_mostly_changes": ["Si2–O6"], "free_energy_at_25_C_kJ_per_mol": {"ωB97M-V": 44.3, "PBE0-D3(BJ)": 56.2, "r²SCAN-D4": 46.6, "LC-ωPBE-D3(BJ)": 55.8, "ωB97M-V in C-PCM": 52.3}, "energy_without_thermal_terms_by_ωB97M-V_kJ_per_mol": -25.0, "centre": "Si2", "centre's_charge": 2.07, "centre's_neighbours": [{"atoms": "Si2–O6", "group": "OH(Si), which leaves", "length_ang": 2.279, "bond_order": 0.21, "charge": -0.88, "hydrogen_bonds_accepted": 0}, {"atoms": "Si2–F1", "group": "F", "length_ang": 1.602, "bond_order": 0.63, "charge": -0.57, "hydrogen_bonds_accepted": 0, "angle_from_the_leaving_atom": 79}, {"atoms": "Si2–F3", "group": "F", "length_ang": 1.623, "bond_order": 0.6, "charge": -0.6, "hydrogen_bonds_accepted": 0, "angle_from_the_leaving_atom": 175}, {"atoms": "Si2–O4", "group": "O(Si)", "length_ang": 1.601, "bond_order": 0.77, "charge": -1.01, "hydrogen_bonds_accepted": 0, "angle_from_the_leaving_atom": 84}, {"atoms": "Si2–F8", "group": "F", "length_ang": 1.594, "bond_order": 0.64, "charge": -0.57, "hydrogen_bonds_accepted": 0, "angle_from_the_leaving_atom": 80}], "other_changing_bonds": [{"atoms": "O6–H29", "length_ang": 1.029, "bond_order": 0.64}, {"atoms": "O12–H29", "length_ang": 1.526, "bond_order": 0.19}], "other_imaginary_modes_counted_as_real_per_cm": ["12i"]}, "the products' complex"], "barrier_at_25_C_kJ_per_mol": {"ωB97M-V": 44.3, "PBE0-D3(BJ)": 56.2, "r²SCAN-D4": 46.6, "LC-ωPBE-D3(BJ)": 55.8, "ωB97M-V in C-PCM": 52.3}}, "net_reaction": {"about": "That bond's reaction with the neutral reagent, between separate molecules in the continuum with no explicit water, each at 1 mol/L but for water, which is pure. Against eight measured equilibria, ωB97M-V's net reactions are 28 kJ/mol (109%) too favourable for the four in which HF replaces a borate's OH, and 6 (47%) off on average for the rest. Against the NBS tables (Wagman et al., J. Phys. Chem. Ref. Data 11, Suppl. 2, 1982), ωB97M-V in SMD hydrates a lone HF 14 kJ/mol (43%) too weakly, and a water 4 kJ/mol (16%) too strongly, which by itself makes the side with HF too high.", "smiles": "F + F[Si](F)(O[SiH3])O[SiH3] >> F[Si](F)(F)O[SiH3] + O[SiH3]", "free_energy_at_25_C_kJ_per_mol": {"ωB97M-V": -13.7, "PBE0-D3(BJ)": -11.6, "r²SCAN-D4": -17.3, "LC-ωPBE-D3(BJ)": -9.1, "CCSD(T)": -13.4, "ωB97M-V in C-PCM": -10.6}, "energy_without_thermal_terms_by_ωB97M-V_kJ_per_mol": -11.5}, "other_saddles_or_held_points": {"about": "These are the structures' own B3LYP-D4 energies, with no thermal terms, above the reactants' complex. None is on the paths above.", "list": [{"between": ["an adduct", "an adduct"], "is_a_saddle": true, "energy_kJ_per_mol": 5.8, "changing_bonds_ang": ["O–H 1.19", "O–H 1.23"]}, {"between": ["intermediate 2", "an adduct"], "is_a_saddle": true, "energy_kJ_per_mol": 16.9, "changing_bonds_ang": ["O–H 1.26", "O–H 1.17"]}, {"between": ["intermediate 3", "an adduct"], "is_a_saddle": true, "energy_kJ_per_mol": 18.1, "changing_bonds_ang": ["O–H 1.23", "O–H 1.49", "O–H 1.04", "O–H 1.19"]}, {"between": ["the products' complex", "an adduct"], "is_a_saddle": true, "energy_kJ_per_mol": 19.4, "changing_bonds_ang": ["Si–O 2.53"]}, {"between": ["an adduct", "an adduct"], "is_a_saddle": true, "energy_kJ_per_mol": 30.6, "changing_bonds_ang": ["O–H 1.19", "O–H 1.23"]}, {"between": ["intermediate 3", "intermediate 1"], "is_a_saddle": true, "energy_kJ_per_mol": 31.5, "changing_bonds_ang": ["Si–O 3.22", "O–H 1.52", "O–H 1.03"]}]}, "starts_in_the_search": 8648, "series": ["Si–OSiH₃, with F or OSiH₃ on the centre, in which what changes is the number of OSiH₃ groups on the centre", "Si(OSiH₃)–OSiH₃, with OH or F on the centre, in which what changes is the number of F groups on the centre", "Si(OSiH₃)F₂–OSiH₃ with each etchant"], "structures_ang": {"the separate cluster": ["F 0.261 2.665 0.626", "Si -0.542 1.388 0.104", "F -1.991 1.951 -0.260", "O 0.155 0.840 -1.214", "Si 0.895 -0.224 -2.245", "O -0.681 0.331 1.283", "Si -0.407 -1.057 2.145", "H 0.279 -0.064 -3.579", "H 0.693 -1.600 -1.737", "H 2.336 0.105 -2.293", "H 0.588 -1.880 1.422", "H 0.105 -0.674 3.479", "H -1.691 -1.781 2.269"], "the reactants' complex": ["F -1.408 -2.078 2.138", "Si -0.459 -0.874 1.680", "F -0.040 -1.283 0.198", "O -1.341 0.454 1.687", "Si -1.459 2.082 1.984", "O 0.805 -0.874 2.650", "Si 2.231 -0.242 3.210", "F 1.012 -0.335 -2.928", "O 1.360 1.263 0.439", "O -0.097 1.430 -1.736", "O -2.576 0.828 -1.389", "O -0.517 -2.476 -2.919", "O 2.841 -0.491 -1.006", "O -2.787 -1.854 -1.547", "H -1.254 2.836 0.731", "H -0.446 2.467 2.991", "H -2.821 2.326 2.507", "H 3.297 -0.456 2.209", "H 2.552 -0.976 4.454", "H 2.064 1.198 3.501", "H -2.685 -0.162 -1.430", "H 1.839 2.069 0.680", "H 0.384 1.451 -0.848", "H -1.080 1.187 -1.581", "H 0.370 0.642 -2.299", "H 2.025 0.674 -0.005", "H -3.114 1.176 -2.116", "H 0.000 -3.195 -2.524", "H 0.088 -1.689 -2.917", "H 3.699 -0.199 -1.347", "H 2.231 -0.481 -1.787", "H -2.764 -2.284 -0.679", "H -1.948 -2.130 -2.000"], "saddle 1": ["F 2.794 -0.742 4.206", "Si 1.928 -0.564 2.845", "F 0.943 0.604 3.329", "O 1.251 -2.018 2.708", "Si 0.285 -2.897 1.682", "O 3.064 -0.092 1.807", "Si 3.299 0.357 0.228", "F 0.587 -0.250 0.897", "O -2.518 -1.219 -1.752", "O -1.670 0.779 1.559", "O 0.120 -0.712 -1.586", "O -3.080 0.974 -0.540", "O -2.009 2.859 -1.904", "O 0.422 1.852 -2.496", "H 0.886 -3.005 0.337", "H -1.089 -2.356 1.621", "H 0.233 -4.251 2.286", "H 4.747 0.660 0.125", "H 2.975 -0.754 -0.690", "H 2.531 1.573 -0.112", "H 0.329 -0.584 -0.615", "H -2.794 -1.236 -2.681", "H -2.917 0.100 -1.053", "H -0.770 0.402 1.326", "H -1.498 1.642 1.966", "H 0.761 -1.361 -1.911", "H -1.527 -1.128 -1.766", "H -2.683 1.735 -1.108", "H -2.508 0.915 0.328", "H -1.102 2.529 -2.157", "H -2.465 3.043 -2.740", "H 0.362 0.907 -2.205", "H 1.111 2.239 -1.934"], "intermediate 1": ["F 2.442 -1.345 2.222", "Si 1.125 -0.463 1.563", "F 0.403 -0.519 3.031", "O 2.129 0.806 1.168", "Si 3.759 1.038 1.405", "O 0.828 -1.667 0.452", "Si 1.513 -3.167 0.238", "F -0.214 0.420 0.986", "O -0.573 -0.958 -1.867", "O -0.737 1.549 -2.120", "O 1.152 2.610 -0.719", "O -2.989 2.171 -1.029", "O -3.092 -1.753 -1.172", "O -2.892 0.157 0.809", "H 4.094 1.014 2.847", "H 4.058 2.380 0.853", "H 4.553 0.021 0.678", "H 1.368 -3.994 1.458", "H 0.766 -3.796 -0.875", "H 2.942 -3.053 -0.135", "H -1.638 1.819 -1.715", "H -1.494 -1.283 -1.696", "H -0.086 -1.153 -1.035", "H -0.654 0.510 -2.016", "H 0.001 1.980 -1.556", "H 1.417 1.986 -0.004", "H 0.857 3.413 -0.263", "H -3.085 1.478 -0.328", "H -3.740 2.041 -1.629", "H -3.157 -1.111 -0.426", "H -3.785 -1.489 -1.795", "H -1.930 0.194 1.005", "H -3.344 0.165 1.667"], "saddle 2": ["F 0.013 -0.776 2.616", "Si 0.751 -0.669 1.110", "F 1.239 -2.257 1.349", "O 2.111 0.175 1.479", "Si 3.317 1.062 0.811", "O 0.843 -0.939 -0.583", "Si 1.616 -2.167 -1.393", "F -0.354 0.558 0.780", "O -2.603 -1.547 3.082", "O -2.896 -0.271 -1.308", "O -0.233 2.982 -1.997", "O -1.927 -2.052 0.457", "O -0.049 3.287 0.686", "O -0.631 0.471 -2.191", "H 3.519 0.692 -0.611", "H 2.987 2.507 0.893", "H 4.564 0.804 1.571", "H 1.625 -1.761 -2.819", "H 3.012 -2.328 -0.924", "H 0.886 -3.449 -1.264", "H -2.303 -1.958 1.364", "H -0.015 0.000 -1.535", "H -0.166 3.195 -1.028", "H -3.456 -0.717 -1.962", "H -2.616 -0.977 -0.663", "H -0.981 3.503 -2.330", "H -0.495 1.492 -2.105", "H -3.212 -0.800 3.191", "H -1.710 -1.154 3.134", "H 0.844 3.543 0.965", "H -0.105 2.328 0.868", "H -1.588 0.218 -1.891", "H -1.986 -2.996 0.247"], "intermediate 2": ["F 0.834 -0.836 -0.609", "Si -0.375 0.333 -0.895", "F -1.493 1.585 -1.188", "O -1.584 -0.904 -1.030", "Si -3.094 -0.841 -1.665", "O -0.602 0.542 0.849", "Si -1.456 1.732 1.619", "F 0.002 0.304 -2.554", "O 2.482 -1.227 1.482", "O 0.971 1.666 -0.747", "O 2.451 1.561 1.443", "O 2.335 1.746 -3.048", "O -1.061 -3.043 0.574", "O -0.001 -1.461 2.264", "H -3.101 -0.288 -3.043", "H -3.605 -2.235 -1.713", "H -4.025 -0.038 -0.830", "H -1.248 1.504 3.071", "H -0.958 3.084 1.274", "H -2.909 1.653 1.337", "H -0.250 -0.602 1.721", "H 2.130 -1.215 0.566", "H 3.206 -1.871 1.496", "H 1.546 1.630 0.077", "H 1.572 1.743 -1.538", "H 2.636 0.604 1.572", "H 3.320 1.978 1.336", "H 1.699 1.087 -3.380", "H 3.193 1.293 -3.054", "H -1.284 -2.316 -0.067", "H -1.910 -3.432 0.836", "H 0.997 -1.525 2.155", "H -0.416 -2.212 1.689"], "saddle 3": ["F 0.850 -0.621 -1.247", "Si -0.237 0.652 -1.472", "F -1.171 2.066 -1.598", "O -1.586 -0.413 -1.624", "Si -3.160 -0.103 -1.974", "O -0.409 0.751 0.327", "Si -0.951 2.058 1.211", "F 0.066 0.682 -3.127", "O 2.137 -2.312 2.463", "O 1.281 1.809 -1.315", "O 3.160 -0.965 0.266", "O 2.788 1.648 0.772", "O -1.096 -2.832 -0.502", "O -0.409 -1.407 1.471", "H -3.311 0.608 -3.268", "H -3.849 -1.415 -2.067", "H -3.818 0.699 -0.912", "H -0.719 1.694 2.630", "H -0.182 3.276 0.879", "H -2.397 2.300 1.009", "H -0.397 -0.396 0.956", "H 1.226 -2.016 2.264", "H 2.874 -1.474 1.060", "H 1.864 1.788 -0.476", "H 1.103 2.739 -1.527", "H 2.372 -0.954 -0.313", "H 3.046 0.690 0.678", "H 2.361 -1.879 3.302", "H 3.610 2.152 0.664", "H -1.934 -3.311 -0.400", "H -1.309 -2.028 -1.046", "H -0.713 -2.091 0.749", "H -1.091 -1.397 2.167"], "intermediate 3": ["F 1.352 -2.060 0.288", "Si 1.686 -0.420 0.604", "F 2.608 -0.860 1.931", "O 1.805 1.244 0.928", "Si 2.490 2.560 0.261", "O 0.594 -0.035 -0.906", "Si 0.959 -0.368 -2.518", "F 2.989 -0.464 -0.469", "O -3.395 -0.017 -0.547", "O 0.136 -0.431 1.616", "O -0.652 -3.586 -0.720", "O -1.243 1.613 -0.572", "O -1.948 -1.864 0.892", "O -0.948 1.960 2.176", "H 3.974 2.522 0.356", "H 2.007 3.755 0.998", "H 2.124 2.712 -1.171", "H -0.303 -0.129 -3.255", "H 2.012 0.537 -3.022", "H 1.374 -1.778 -2.635", "H -1.740 1.971 2.737", "H -2.956 -0.750 -0.052", "H -3.630 -0.394 -1.408", "H -0.225 0.461 1.877", "H -0.643 -1.013 1.349", "H 0.171 -3.095 -0.515", "H -0.799 -3.454 -1.669", "H -0.188 0.671 -0.743", "H -2.077 1.072 -0.624", "H -1.594 -2.569 0.287", "H -1.188 1.895 0.368", "H -2.392 -2.329 1.618", "H -0.360 2.642 2.540"], "saddle 4": ["F 1.050 -1.053 -1.135", "Si 0.015 0.077 -1.781", "F -1.050 1.344 -2.057", "O -1.253 -1.016 -1.685", "Si -2.881 -0.855 -1.936", "O -0.950 0.246 0.976", "Si -0.690 1.564 1.930", "F 0.588 0.004 -3.305", "O 2.404 -1.127 2.208", "O 1.025 1.268 -0.994", "O 0.623 3.816 -1.097", "O 3.042 0.767 0.415", "O -0.574 -3.474 -0.550", "O -0.106 -2.182 1.778", "H -3.163 -0.394 -3.316", "H -3.459 -2.207 -1.747", "H -3.500 0.077 -0.966", "H -1.418 1.444 3.222", "H 0.750 1.766 2.230", "H -1.206 2.735 1.185", "H -0.677 -0.648 1.309", "H 1.514 -1.532 2.066", "H 2.811 0.058 1.079", "H 1.872 1.032 -0.432", "H 0.849 2.268 -1.039", "H -0.122 4.062 -0.525", "H 1.384 4.299 -0.736", "H 2.367 -0.748 3.099", "H 3.769 0.402 -0.114", "H -1.393 -3.991 -0.572", "H -0.785 -2.639 -1.028", "H -0.280 -2.760 0.987", "H -0.554 -2.603 2.527"], "the products' complex": ["F 1.538 -3.766 0.614", "Si 0.485 -2.562 0.269", "F -0.796 -3.558 0.814", "O 0.178 -1.435 1.460", "Si -1.156 -1.199 2.423", "O -0.965 1.680 0.156", "Si -2.219 2.494 0.876", "F 1.793 -1.630 -0.301", "O 2.160 0.320 2.228", "O 1.597 1.972 0.345", "O 0.567 1.160 -3.581", "O 2.412 0.664 -1.650", "O -0.227 -2.431 -1.242", "O -1.270 0.024 -1.884", "H -0.967 0.118 3.073", "H -2.392 -1.178 1.610", "H -1.251 -2.246 3.466", "H -3.246 1.545 1.370", "H -1.624 3.241 2.006", "H -2.853 3.437 -0.079", "H 2.198 -0.232 -1.317", "H 3.052 -0.050 2.138", "H 1.546 -0.401 1.950", "H 0.584 1.910 0.294", "H 1.873 1.367 1.127", "H -0.180 0.748 -3.084", "H 0.656 0.634 -4.390", "H 1.952 1.486 -0.514", "H 1.794 0.822 -2.411", "H -1.023 -2.976 -1.336", "H -0.896 -0.867 -1.674", "H -2.188 -0.131 -2.154", "H -1.130 1.042 -0.599"], "saddle 5": ["F -2.399 0.213 -2.170", "Si -1.365 -0.892 -1.646", "F -1.006 -1.553 -3.085", "O -1.924 -2.170 -0.860", "Si -2.714 -2.706 0.502", "O -1.829 0.199 0.301", "Si -2.916 1.438 0.533", "F 0.088 -0.340 -1.291", "O 1.523 -2.230 0.991", "O 1.922 1.627 1.438", "O 2.665 1.045 -2.312", "O -0.023 -0.218 2.058", "O 1.025 2.765 -0.915", "O 3.237 -0.290 -0.008", "H -3.004 -4.136 0.262", "H -3.977 -1.957 0.683", "H -1.843 -2.558 1.686", "H -4.252 0.982 0.094", "H -2.520 2.638 -0.241", "H -2.935 1.766 1.979", "H 0.463 -1.013 1.724", "H 2.156 -1.618 0.546", "H 1.091 -2.715 0.273", "H 2.460 2.104 2.087", "H 2.526 0.968 1.011", "H 2.097 0.510 -2.887", "H 3.088 0.122 -0.900", "H 0.636 0.510 1.961", "H -1.102 0.049 1.013", "H 2.055 1.704 -1.896", "H 1.262 3.703 -0.980", "H 4.193 -0.432 0.063", "H 1.322 2.485 -0.016"]}, "run_times": ["search by a learned potential (OrbMol-v2) plus a model of solvation (33 atoms): 975 s on 32 vCPUs (Intel Xeon).", "convergence of saddles, with the descents to their ends, by B3LYP-D4 in C-PCM water, in PySCF, 11 runs (33 atoms): 311 to 3,746 s each on 16 vCPUs (AMD EPYC, Intel Xeon).", "relaxation of the lowest candidates by B3LYP-D4 in C-PCM water, in PySCF, 6 runs (33 atoms): 309 to 786 s each on 16 vCPUs (AMD EPYC, Intel Xeon).", "vibrations by B3LYP-D4 in C-PCM water, in PySCF, 10 runs (33 atoms): 940 to 1,259 s each on 32 vCPUs (AMD EPYC, Intel Xeon).", "def2-TZVPD single points in PySCF, in four functionals in SMD water, and in ωB97M-V also in C-PCM and a vacuum, 16 runs (33 atoms): 789 to 1,343 s each on 8 vCPUs (AMD EPYC, Intel Xeon).", "search by a learned potential (OrbMol-v2) plus a model of solvation, 2 runs (13 to 20 atoms): 125 to 680 s each on 16 vCPUs (AMD EPYC, Intel Xeon).", "relaxation of the lowest candidates by B3LYP-D4 in C-PCM water, in PySCF, 5 runs (2 to 20 atoms): 12 to 272 s each on 4 vCPUs (AMD EPYC, Intel Xeon).", "vibrations by B3LYP-D4 in C-PCM water, in PySCF, 2 runs (13 to 20 atoms): 110 to 299 s each on 16 vCPUs (Intel Xeon).", "search by a learned potential (OrbMol-v2) plus a model of solvation, 3 runs (2 to 9 atoms): 11 to 175 s each on 4 vCPUs (AMD EPYC).", "vibrations by B3LYP-D4 in C-PCM water, in PySCF, 3 runs (2 to 9 atoms): 7 to 130 s each on 4 vCPUs (AMD EPYC).", "def2-TZVPD single points in PySCF, in four functionals in SMD water, and in ωB97M-V also in C-PCM and a vacuum, 5 runs (2 to 20 atoms): 11 to 288 s each on 4 vCPUs (AMD EPYC)."]}